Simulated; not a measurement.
{"conductor": "NiSi (MnP type)", "space_group": "Pnma (62)", "shape": "a free-standing (001) film with both faces ending in Si that, as cut, lies 0.59 Å above the next layer, of Ni", "atoms_in_the_bare_cut's_repeat": "Ni8Si8", "cover_on_the_upper_face": "N", "nominal_thickness_nm_at_r²SCAN's_lattice": 1.11, "series": ["The (001) films of NiSi (MnP type) with both faces ending in Si that, as cut, lies 0.59 Å above the next layer, of Ni, with N on the upper face", "Covers on the 1.11 nm (001) film of NiSi (MnP type) with both faces ending in Si that, as cut, lies 0.59 Å above the next layer, of Ni"], "about": "The ballistic conductance counts the channels that are open along the current, with the atoms at rest. It's the most that this perfect periodic structure could pass, with ideal contacts, and isn't a resistivity: a real line conducts far less once it's longer than a mean free path, and roughness can scatter its surface's states most.", "method": "Plane-wave PAW DFT in VASP, in r²SCAN, PBEsol and RPBE, at 450 eV, with the datasets N, Si and Ni, about 13 Å of vacuum and no dipole correction. The structure is r²SCAN's, and in PBEsol and RPBE it's scaled evenly to that method's own bulk volume, without being relaxed again. The self-consistent run, which gives the work function, has a Gaussian smearing of 0.06 eV, and k-points that span 60 Å or more. In its fixed potential we took the bands and their slopes at 126 k-points in r²SCAN. Our own script then continued each level linearly across its cell of that mesh, found the chemical potential at 300 K, and averaged the number of open channels over the electrons' energies. The bulk's values are calculated likewise, along the same direction. The nominal thickness is that of a layer that holds the conductor's atoms at the bulk's mean volume for an atom. The adsorption energy is over the bare film and half of a molecule of N2, at 0 K and with no zero-point energy, so a negative one binds. 1 fΩ m² is 10⁻¹⁵ Ω m², and one quantum is 77.5 µS.", "structure_found_by": "It's a flat cut through the crystal. It keeps r²SCAN's bulk lattice along its plane, in the shortest repeat. PBEsol relaxed all its atoms, both as cut and from a shaken start with no symmetry. The shaken one ended no lower, to within 6 meV, so r²SCAN then relaxed the other. Longer repeats and other packings weren't searched, so it needn't be the lowest form, and a real film might reconstruct or break up. One N atom in each repeat was then set on the upper face at 6 places in turn, and the whole film was shaken and relaxed in PBEsol. Those ended up to 0.61 eV apart, and r²SCAN relaxed the lowest, in any symmetry that it nearly had and that cost it no energy. Other coverages, other orders and starts beneath the face weren't tried. The cover has one atom in each repeat of the bare film, or 5.9 per nm². It's perfectly ordered, so it changes the bands but scatters nothing. Its atoms lie 3.3 Å apart, in rows that are 5.1 Å apart and run at 0° to [010] and 90° to [100]. r²SCAN's relaxation has 0.1 eV of smearing, and k-points that span 40 Å or more. With those it also tried a start with parallel moments and one with mixed signs. No moment of 0.1 μB stayed that lowers the cell by 3 meV, so the final runs start with no spin.", "tests": "Our sums gave free electrons' exact conductance within 1% in one, two and three dimensions, but they can miscount at a node or a small gap, usually upwards, unless the mesh there is very fine. Several metals' bulk conductances are within about 1% of those that a second code, our DFT code, gave by another method, and CoSi's and CuAl2's within 3%. A finer mesh moved most tested bulks' by at most about 1%. In seven films, of Cu, Ru, Mo, NiAl, MoP, CoSi and NbAs, a cutoff of 600 eV, 5 Å more vacuum, denser k-points or a finer mesh for the bands moved r²SCAN's conductance by at most 1.1%, its excess energy by 0.4% and its work function by 0.03 eV (0.7%). ", "lab_check": "The conductance hasn't been checked against measurements. The work functions missed our check, on 24 clean faces of ten elements, in films of 1.5 nm or more, against Derry, Kern and Worth's recommended values (as arXiv:1902.07811 quotes them). On average r²SCAN's were 0.28 eV (5.9%) off, PBEsol's 0.20 eV (4.2%) and RPBE's 0.41 eV (8.7%), mostly too low, where our mark was 5%. Their changes between faces were 38 to 43% off, against a mark of 35%, though about 89% had the right sign.", "results": {"r²SCAN": {"ballistic_conductance_along": {"[010]": {"in_quanta_of_2e2_over_h_per_nm_of_width": 8.79, "per_area_of_the_cross_section_per_fOhm_m2": 0.611, "the_bulk's_per_fOhm_m2": 0.566, "over_the_bulk's": 1.08, "over_the_bare_film's": 1.17, "quanta_with_the_chemical_potential_shifted_by_eV": {"-0.2": 8.8, "-0.1": 8.85, "+0.1": 8.36, "+0.2": 7.31}, "conductivity_over_the_bulk's_if_all_states_had_one_lifetime": 0.783}, "[100]": {"in_quanta_of_2e2_over_h_per_nm_of_width": 6.48, "per_area_of_the_cross_section_per_fOhm_m2": 0.451, "the_bulk's_per_fOhm_m2": 0.647, "over_the_bulk's": 0.696, "over_the_bare_film's": 0.994, "quanta_with_the_chemical_potential_shifted_by_eV": {"-0.2": 5.59, "-0.1": 5.98, "+0.1": 6.48, "+0.2": 7.01}, "conductivity_over_the_bulk's_if_all_states_had_one_lifetime": 0.393}}, "density_of_states_at_the_chemical_potential_per_eV_and_atom_of_the_conductor": 0.44, "the_bulk's_density_of_states": 0.248, "mean_of_the_two_faces'_work_functions_eV": 4.65, "adsorption_energy_eV_per_atom": -0.14}, "PBEsol": {"lengths_scaled_by": 0.9976, "ballistic_conductance_along": {"[010]": {"in_quanta_of_2e2_over_h_per_nm_of_width": 8.75, "per_area_of_the_cross_section_per_fOhm_m2": 0.61, "the_bulk's_per_fOhm_m2": 0.577, "over_the_bulk's": 1.06, "over_the_bare_film's": 1.15, "quanta_with_the_chemical_potential_shifted_by_eV": {"-0.2": 8.92, "-0.1": 8.87, "+0.1": 8.61, "+0.2": 7.43}, "conductivity_over_the_bulk's_if_all_states_had_one_lifetime": 0.75}, "[100]": {"in_quanta_of_2e2_over_h_per_nm_of_width": 6.53, "per_area_of_the_cross_section_per_fOhm_m2": 0.455, "the_bulk's_per_fOhm_m2": 0.654, "over_the_bulk's": 0.696, "over_the_bare_film's": 1.02, "quanta_with_the_chemical_potential_shifted_by_eV": {"-0.2": 5.68, "-0.1": 5.99, "+0.1": 6.48, "+0.2": 7.13}, "conductivity_over_the_bulk's_if_all_states_had_one_lifetime": 0.396}}, "density_of_states_at_the_chemical_potential_per_eV_and_atom_of_the_conductor": 0.457, "the_bulk's_density_of_states": 0.258, "mean_of_the_two_faces'_work_functions_eV": 4.69, "adsorption_energy_eV_per_atom": -0.22}, "RPBE": {"lengths_scaled_by": 1.0158, "ballistic_conductance_along": {"[010]": {"in_quanta_of_2e2_over_h_per_nm_of_width": 8.63, "per_area_of_the_cross_section_per_fOhm_m2": 0.59, "the_bulk's_per_fOhm_m2": 0.563, "over_the_bulk's": 1.05, "over_the_bare_film's": 1.13, "quanta_with_the_chemical_potential_shifted_by_eV": {"-0.2": 9.43, "-0.1": 9.15, "+0.1": 8.5, "+0.2": 7.53}, "conductivity_over_the_bulk's_if_all_states_had_one_lifetime": 0.744}, "[100]": {"in_quanta_of_2e2_over_h_per_nm_of_width": 6.22, "per_area_of_the_cross_section_per_fOhm_m2": 0.426, "the_bulk's_per_fOhm_m2": 0.637, "over_the_bulk's": 0.668, "over_the_bare_film's": 1.02, "quanta_with_the_chemical_potential_shifted_by_eV": {"-0.2": 5.45, "-0.1": 5.85, "+0.1": 6.16, "+0.2": 6.8}, "conductivity_over_the_bulk's_if_all_states_had_one_lifetime": 0.385}}, "density_of_states_at_the_chemical_potential_per_eV_and_atom_of_the_conductor": 0.466, "the_bulk's_density_of_states": 0.276, "mean_of_the_two_faces'_work_functions_eV": 4.6, "adsorption_energy_eV_per_atom": 0.26}}, "agreement_on_the_conductance_per_area": {"[010]": {"range_across_methods_as_percent_of_their_mean": 3, "it_is": "above the bulk's in every method"}, "[100]": {"range_across_methods_as_percent_of_their_mean": 7, "it_is": "below the bulk's in every method"}}, "inside_the_film": {"about": "In r²SCAN. The shares of the conductance along [010] weigh each state by its projections on the atoms' spheres, which favour d orbitals.", "layers": 16, "spacings_of_the_top_layers_in_the_bulk_and_here_A": [[0.588, 0.771], [0.681, 0.649], [0.588, 0.488]], "the_cover": {"atoms_per_nm2": 5.9, "height_over_the_conductor's_highest_atom_A": 0.57, "bonds_within_1.25_times_its_shortest_A": {"Si": [1.77, 1.77], "Ni": [2.09, 2.2]}, "percent_of_the_conductance": 6.4}, "percent_of_the_conductance_by_layer_from_the_top": [["Si", 3.5], ["Ni", 14.7], ["Ni", 11.8], ["Si", 2.0], ["Si", 1.8], ["Ni", 7.6], ["Ni", 7.6], ["Si", 1.9], ["Si", 1.8], ["Ni", 7.3], ["Ni", 7.6], ["Si", 1.8], ["Si", 1.7], ["Ni", 8.1], ["Ni", 10.2], ["Si", 4.1]]}, "structure_in_r²SCAN": {"repeat_A": [[3.3378, 0.0, 0.0], [0.0, 5.1166, 0.0]], "currents'_directions": {"[010]": [1.0, 0.0, 0.0], "[100]": [0.0, -1.0, 0.0]}, "atoms_A": [["Si", 4.168, -0.855, 7.746], ["Ni", 2.499, -2.336, 8.177], ["Ni", 2.499, 0.167, 8.809], ["Si", 4.168, -3.378, 9.302], ["Si", 2.499, -1.514, 10.318], ["Ni", 4.168, 0.075, 10.879], ["Ni", 4.168, -2.497, 11.555], ["Si", 2.499, -4.096, 12.148], ["Si", 4.168, -0.818, 13.069], ["Ni", 2.499, -2.418, 13.676], ["Ni", 2.499, 0.137, 14.334], ["Si", 4.168, -3.381, 14.909], ["Si", 2.499, -1.519, 15.912], ["Ni", 4.168, 0.037, 16.399], ["Ni", 4.168, -2.539, 17.048], ["Si", 2.499, -4.064, 17.819], ["N", 0.831, 0.977, 18.391]]}, "run_times": ["r²SCAN relaxation of a bulk crystal, in VASP, 2 runs (8 atoms): 88 to 351 s each on 16 vCPUs (AMD EPYC).", "r²SCAN bands of a bulk crystal, in VASP (8 atoms): 718 s on 32 vCPUs (AMD EPYC).", "PBEsol relaxation of a bulk crystal, in VASP, which ended unfinished (8 atoms): 273 s on 16 vCPUs (AMD EPYC).", "PBEsol relaxation of a bulk crystal, in VASP (8 atoms): 122 s on 16 vCPUs (AMD EPYC).", "PBEsol bands of a bulk crystal, in VASP (8 atoms): 364 s on 32 vCPUs (AMD EPYC).", "RPBE relaxation of a bulk crystal, in VASP, which ended unfinished (8 atoms): 314 s on 16 vCPUs (AMD EPYC).", "RPBE relaxation of a bulk crystal, in VASP (8 atoms): 87 s on 16 vCPUs (AMD EPYC).", "RPBE bands of a bulk crystal, in VASP (8 atoms): 421 s on 32 vCPUs (AMD EPYC).", "PBEsol relaxation of a film, in VASP, 9 runs (16 to 17 atoms): 110 to 3,097 s each on 16 vCPUs (AMD EPYC, Intel Xeon).", "r²SCAN relaxation of a film, in VASP, 2 runs (16 to 17 atoms): 546 to 1,299 s each on 16 vCPUs (AMD EPYC, Intel Xeon).", "r²SCAN single point of a film, in VASP, 5 runs (16 to 17 atoms): 432 to 1,096 s each on 16 vCPUs (AMD EPYC, Intel Xeon).", "r²SCAN bands of a film, in VASP, 2 runs (16 to 17 atoms): 1,664 to 2,026 s each on 16 vCPUs (AMD EPYC, Intel Xeon).", "r²SCAN single point of a bulk crystal, in VASP (8 atoms): 356 s on 16 vCPUs (Intel Xeon).", "PBEsol bands of a film, in VASP, 2 runs (16 to 17 atoms): 540 to 932 s each on 16 vCPUs (AMD EPYC, Intel Xeon).", "PBEsol single point of a bulk crystal, in VASP (8 atoms): 287 s on 16 vCPUs (Intel Xeon).", "RPBE bands of a film, in VASP, 2 runs (16 to 17 atoms): 791 to 882 s each on 16 vCPUs (AMD EPYC).", "RPBE single point of a bulk crystal, in VASP (8 atoms): 151 s on 16 vCPUs (AMD EPYC).", "PBEsol relaxation of a film, in VASP, which ended unfinished, 2 runs (17 atoms): 2,124 to 4,002 s each on 16 vCPUs (AMD EPYC).", "r²SCAN relaxation of a molecule, in VASP, 2 runs (2 atoms): 21 to 35 s each on 16 vCPUs (AMD EPYC).", "r²SCAN single point of a molecule, in VASP (2 atoms): 20 s on 16 vCPUs (AMD EPYC).", "PBEsol single point of a film, in VASP (16 atoms): 178 s on 16 vCPUs (AMD EPYC).", "PBEsol relaxation of a molecule, in VASP, 2 runs (2 atoms): 8 to 25 s each on 16 vCPUs (AMD EPYC, Intel Xeon).", "PBEsol single point of a molecule, in VASP (2 atoms): 11 s on 16 vCPUs (AMD EPYC).", "RPBE single point of a film, in VASP (16 atoms): 309 s on 16 vCPUs (AMD EPYC).", "RPBE relaxation of a molecule, in VASP, 2 runs (2 atoms): 7 to 18 s each on 16 vCPUs (AMD EPYC, Intel Xeon).", "RPBE single point of a molecule, in VASP (2 atoms): 19 s on 16 vCPUs (AMD EPYC)."]}